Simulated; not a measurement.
{"material": "amorphous Nb₆₇La₃₃ oxide", "nominal_atomic_percent": {"La": 10.41, "Nb": 21.14, "O": 68.45}, "how_its_cells_were_made": "The learned potential PET-MAD-S 1.6 cooled 6 melts of about 102 atoms (starting temperature 3300 to 4100 K) at 74 to 89 K/ps, with its pressure corrected to DFT's, to 45% of their starting temperature, and then to 300 K in a few ps. VASP, in r²SCAN+rVV10 without spin, then relaxed each glass's atoms and volume at 0 K. Springs kept the hot anions from pairing. So fast a quench leaves more disorder than a real glass has, and the composition may really crystallise or unmix.", "cell": "Number 4 of 6. One cell's values scatter about the glass's.", "atoms_in_the_cell": {"La": 10, "Nb": 22, "O": 70}, "structure": {"method": "A learned potential's quench, last relaxed in r²SCAN+rVV10 by our DFT code.", "cubic_cell_side_angstrom": 11.462, "positions_angstrom": {"La": [[11.01, 11.32, 10.6], [11.07, 7.84, 10.69], [6.32, 1.71, 11.36], [1.06, 6.75, 5.42], [3.69, 3.83, 6.59], [5.69, 11.03, 7.04], [8.54, 11.26, 2.08], [7.75, 6.05, 0.8], [1.71, 10.63, 4.3], [7.62, 5.16, 5.36]], "Nb": [[11.14, 5.3, 2.56], [1.83, 10.11, 7.63], [8.67, 3.27, 2.77], [7.41, 8.33, 4.24], [2.57, 6.47, 1.27], [5.36, 1.85, 4.2], [4.06, 7.03, 3.81], [8.64, 1.67, 5.55], [4.93, 5.38, 10.42], [10.15, 8.34, 2.76], [2.05, 5.61, 9.27], [5.08, 10.32, 3.42], [2.49, 2.53, 10.23], [5.45, 8.87, 0.58], [0.04, 2.9, 4.57], [0.83, 1.65, 1.78], [0.44, 2.02, 7.55], [7.11, 3.61, 8.34], [2.75, 10.52, 0.26], [9.91, 5.01, 8.97], [4.14, 3.64, 1.81], [7.86, 10.04, 10.33]], "O": [[6.42, 0.22, 3.4], [4.33, 3.4, 4.06], [6.49, 5.14, 9.43], [2.05, 0.16, 1.81], [10.8, 6.97, 1.46], [8.89, 5.5, 7.59], [3.75, 8.96, 4.1], [3.95, 2.33, 11.34], [7.92, 0.19, 6.19], [0.11, 9.16, 3.64], [8.1, 7.45, 5.63], [4.12, 9.39, 10.82], [4.05, 5.47, 2.57], [3.9, 7.85, 1.6], [9.53, 4.66, 1.64], [0.85, 1.33, 3.82], [3.41, 4.97, 0.31], [10.57, 1.82, 6.01], [1.22, 9.58, 0.29], [10.97, 0.9, 8.61], [1.35, 4.11, 10.19], [8.33, 7.3, 2.78], [6.19, 2.17, 8.95], [2.05, 5.41, 7.43], [9.28, 1.43, 3.71], [3.73, 6.55, 9.43], [0.73, 4.66, 4.21], [8.2, 3.0, 6.84], [9.87, 9.4, 1.23], [2.49, 2.94, 2.03], [7.17, 2.58, 4.46], [5.06, 1.71, 6.06], [2.23, 2.1, 8.37], [5.92, 6.88, 4.16], [8.68, 3.58, 9.51], [0.94, 2.01, 11.36], [8.63, 0.21, 10.97], [5.28, 2.14, 2.12], [3.43, 6.17, 5.29], [3.65, 10.3, 7.81], [9.62, 3.86, 4.53], [8.85, 9.56, 3.78], [6.86, 10.37, 8.85], [4.28, 10.39, 1.65], [10.65, 6.64, 3.93], [1.79, 6.91, 11.08], [9.38, 6.07, 10.46], [10.79, 0.62, 1.45], [6.26, 9.01, 2.44], [6.0, 4.42, 6.92], [0.13, 6.22, 9.0], [2.45, 0.31, 10.41], [6.13, 9.61, 5.03], [3.67, 4.08, 9.28], [5.51, 6.87, 11.45], [11.1, 3.12, 2.57], [0.82, 9.61, 9.07], [1.13, 5.12, 1.51], [11.13, 3.61, 8.11], [2.04, 6.99, 3.12], [6.43, 10.68, 0.27], [7.36, 4.55, 2.91], [1.28, 0.14, 6.61], [9.57, 9.46, 9.82], [8.03, 2.13, 1.45], [1.62, 8.9, 6.22], [5.78, 4.16, 0.38], [3.99, 0.25, 4.17], [1.41, 2.92, 5.92], [7.29, 8.43, 11.29]]}}, "density": {"method": "The volume that VASP's r²SCAN+rVV10 gave after the learned potential's quench.", "known_error": "It was 4% from the measured density (root mean square) in 45 oxide glasses and dense films.", "g_per_cm3": 5.02}, "thermal_conductivity": {"method": "Calculated by the harmonic theory of Allen and Feldman, in r²SCAN+rVV10 without spin, by our plane-wave PAW DFT code. That relaxed the cell's atoms again at its volume, to 0.003 eV/Å, and found its force constants by perturbation theory, at 500 eV and Γ. They were interpolated to 4×4×4 wavevectors, with the long-ranged forces of the Born charges. A mode's diffusivity sums its couplings to the others by the heat flux, and we gave that sum's delta function a Gaussian's standard deviation of 1 meV, which is four spacings of the lower half of the modes. The modes have Bose–Einstein statistics, and the structure is frozen at every temperature. Anharmonicity, the long free paths of sound waves, any electrons' heat and a film's interfaces are left out.", "known_error": "It usually reads low, and it failed its check on films. For about 55 bulk oxide glasses at room temperature, it gave a median 0.8 of the measured value, and 0.65 to 1.1 for eight in ten. About a quarter of those were measured as diffusivities, which we multiplied by our own heat capacities. For 19 oxide and nitride films the median was 0.8 too, but that range was 0.5 to 1.6, and it predicted the changes between one laboratory's films no better than assuming none. In–Zn and In–Ga–Zn oxides read 0.45 to 0.75, and no oxide of Hf or Zr could be checked. Other temperatures are nearly unchecked, and the cold values can be much lower still, as Si₃N₄'s was at 100 K.", "at_300_k_w_per_m_k": 0.687, "along_x_y_and_z_at_300_k_w_per_m_k": [0.736, 0.71, 0.615], "by_temperature_w_per_m_k": {"100 K": 0.363, "150 K": 0.486, "200 K": 0.575, "250 K": 0.64, "300 K": 0.687, "400 K": 0.748, "500 K": 0.783, "600 K": 0.804}}, "dielectric_response": {"method": "Perturbation theory in r²SCAN+rVV10 by our DFT code, on a shifted 2×2×2 mesh, with the ions' part from the harmonic modes at Γ. One soft mode can dominate that part in a cell.", "known_error": "These weren't themselves checked against measurements. In 356 oxide cells both constants were a median 2% above those of a method in VASP, whose static constant erred by about 25% against measured oxides. That one was 1.6 to 1.8 times too high for five of nine films with much La or Zr, and only 0.4 to 0.6 of the four highest measured constants, those of Nb₂O₅, SrTa₂O₆, LaLuO₃ and a bismuth borate.", "electronic_dielectric_constant": 4.36, "static_dielectric_constant": 26.0, "mean_born_charges_e": {"La": 4.58, "Nb": 5.69, "O": -2.44}}, "run_times": ["r²SCAN+rVV10 relaxation, perturbation theory with a field and Allen–Feldman sums in our DFT code (102 atoms): 702 s on 16 vCPUs (AMD EPYC)."]}